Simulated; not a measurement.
{"formula": "NaCuS2", "space_group": "Pnnm", "property": "electric field gradients and quadrupole couplings", "method": {"name": "r²SCAN", "program": "dft", "known_error": "In our tests on 74 crystals, 83 quadrupole couplings of various elements lay typically 10% from the measured ones, and within 25% four times in five, though small ones can be far off."}, "notes": ["The gradients are for atoms at rest. Vzz is the tensor's principal value of largest size. A coupling is the size of eQVzz/h, for the isotope's tabulated quadrupole moment Q (Stone, IAEA, INDC(NDS)-0833, 2021).", "The remaining notes are on the crystal's structure and ground state.", "r²SCAN puts Cu's and Ag's filled d levels too high, so such a compound's gap is typically 0.6 to 1.1 eV too narrow, and can close."], "structure": {"cell": {"a": 6.561, "b": 7.166, "c": 3.35}, "sites": [["Na", "2a", 0, 0, 0], ["Cu", "2d", 0, 0.5, 0.5], ["S", "4g", 0.1666, 0.3673, 0]], "relaxed_in": "r²SCAN", "starting_structure": "a calculated one from the Alexandria database"}, "values": {"sites": {"Na": {"Vzz_1e21_V_per_m2": 0.71, "asymmetry": 0.75, "isotope": "23Na", "quadrupole_coupling_size_MHz": 1.79, "highest_NQR_line_MHz": 0.975}, "Cu": {"Vzz_1e21_V_per_m2": -4.74, "asymmetry": 0.29, "Vzz_axis": "at 89° to its shortest bond (to S)", "isotope": "63Cu", "quadrupole_coupling_size_MHz": 25.2, "highest_NQR_line_MHz": 12.8}, "S": {"Vzz_1e21_V_per_m2": -14.2, "asymmetry": 0.22, "isotope": "33S", "quadrupole_coupling_size_MHz": 23.9, "highest_NQR_line_MHz": 12.0}}}, "ground_state": {"method": "r²SCAN", "program": "dft", "energy_above_hull_meV_per_atom": 33, "magnetic_order": "none"}, "notes_on_the_results": {"notes": ["By Löwdin's projections, Cu's d orbitals hold 9.49 electrons, and dxy + dx²−y² − (dxz + dyz)/2 − dz² is −0.42, with z along the axis of Vzz. These counts move charge from anions to cations, so they compare only between sites with like neighbours, and to about 0.03 electron. A positive imbalance makes Vzz more positive, but uneven p orbitals, which aren't counted, often outweigh it."]}, "run_times": {"this_property": ["r²SCAN single point with electric field gradients (8 atoms, 270 k-points): 14 s on 4 vCPUs (Intel Xeon).", "r²SCAN single point (8 atoms, 270 k-points): 21 s on 4 vCPUs (Intel Xeon).", "Together these used 2.3 vCPU-minutes."]}}